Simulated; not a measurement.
{"formula": "Cu12Ga3Al", "space_group": "P4/mmm", "property": "optical response and colour of a metal", "method": {"name": "r²SCAN", "program": "dft", "known_error": "In our tests on 21 metals, its reflectance near 633 nm missed the measured one by 4 percentage points in the median, but by 19 to 28 in copper, TiN and AuAl₂, and in an earlier test by 38 in VN."}, "notes": ["The spectrum is that of independent particles, without local fields or spin–orbit coupling. The free electrons' damping isn't calculated, but taken as 0.1 eV. The transitions between bands are smeared by 0.1 eV, and their lifetimes, which would smooth peaks and dips, are left out.", "A reflectance is a flat surface's at normal incidence, and the colour is that of its mirror reflection in daylight. They and ε are means over polarisations. The film is free-standing and has that mean ε, and the sunlight is AM1.5G. The sphere is far smaller than the wavelength, and a value for a range is a mean over photon energy.", "r²SCAN puts the filled d bands of Cu too high, so any transitions from them begin too low, in a true metal by some tenths of an eV.", "The lowest plasmon is taken as the first energy at which ε₁ rises through zero with an ε₂ under 2, or under 5 if that zero is sharp. The strongest peak of energy loss can lie far higher. Over 8 eV ε₁ often grazes zero, so the plasmon can be many eV wide, and another zero could have counted. Its energy hasn't been tested against measurement."], "structure": {"cell": {"a": 3.654, "c": 14.526}, "sites": [["Cu", "1a", 0, 0, 0], ["Cu", "1b", 0, 0, 0.5], ["Cu", "2g", 0, 0, 0.2498], ["Cu", "4i", 0, 0.5, 0.1251], ["Cu", "4i", 0, 0.5, 0.3755], ["Ga", "1c", 0.5, 0.5, 0], ["Ga", "2h", 0.5, 0.5, 0.2504], ["Al", "1d", 0.5, 0.5, 0.5]], "relaxed_in": "r²SCAN", "starting_structure": "a calculated one from the Alexandria database"}, "values": {"unscreened_plasma_energy_of_free_electrons_eV": 8.51, "polarisation_of_plasmon_and_onset": "none, as they are those of the mean ε", "lowest_plasmon_eV": 16.5, "interband_onset_eV": null, "reflectance_percent": {"450 nm": 59, "550 nm": 58, "633 nm": 68, "650 nm": 71}, "permittivity_at_633_nm": {"ε1": -9.4, "ε2": 9.0}, "interband_ε2": {"0.5 eV": 46, "0.75 eV": 12, "1 eV": 4.2, "1.25 eV": 2.5, "1.5 eV": 2.8, "2 eV": 8.4, "3 eV": 7.8, "5 eV": 6.8}, "plasmonic_quality_−ε1/ε2_at_633_nm": 1.1, "colour_CIELAB": {"L*": 82, "a*": 3, "b*": 2, "C*": 4}, "sunlight_absorbed_by_an_opaque_piece_percent": 21, "daylight_through_a_10_nm_film_percent": 34, "width_of_hyperbolic_range_eV": 0.0, "absorption_of_a_small_sphere_in_water_um2_per_um3": {"400 to 700 nm": 24, "700 to 1350 nm": 1.6}, "mean_interband_ε2_from_800_to_2500_nm": 9.7}, "ground_state": {"method": "r²SCAN", "program": "dft", "energy_above_hull_meV_per_atom": 10, "magnetic_order": "none"}, "notes_on_the_results": {"notes": ["With the transitions between bands, the lowest plasmon lies at 16.50 eV, where the mean ε₁ rises through zero and ε₂, with the free electrons' part, is 0.97.", "Up to 8 eV, the mean ε₂ of the transitions between bands has a local peak of 12 at 2.4 eV. It is already over 1 at 0.3 eV, the lowest energy that is looked at, so no onset is given. A clear window, in which it stays under 1 just above the plasmon, is looked for only where the plasmon lies under 5 eV.", "Between 0.5 and 5 eV, a small sphere of it in water absorbs with its most prominent peak at 4.29 eV, where its cross-section for each volume is 70 μm² per μm³ and ε is −2.0 + 6.2i. The sphere's plasmon needs ε₁ near −3.5 and a small ε₂."]}, "run_times": {"this_property": ["r²SCAN single point with independent-particle optics (16 atoms, 288 k-points, 202 bands, k·p interpolation between the k-points): 4.7 min on 4 vCPUs (Intel Xeon)."]}}